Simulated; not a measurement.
{"series": "A molecule breaks one of a surface atom's bonds (the etchant: F₂; the proton's relay: none; the surface: amorphous Si₃N₄ with 4.3 F and 4.3 NH per nm²; the site: 1; the atom's end groups at first: F; the kind of bond: one to the solid; the earlier steps' gas: HF)", "what_changes": "the number of earlier steps on that atom", "about": "These values are gathered from the members' own records, and the series may have further members that aren't given here. A pair of members is compared in the methods that have both. The methods disagree on it if two put it in opposite orders, each by more than any stated margin, and it's otherwise too close to tell if one is within that margin. Signs are counted likewise. A percentage is null where the mean size is within the margin. Agreement between methods doesn't show that they're right.", "quantities": [{"quantity": "the reaction energy, in eV", "methods_and_checks": ["Plane-wave PAW DFT on slabs in VASP 6.6.1, with no zero-point terms. A learned potential proposed the structures, r²SCAN+rVV10 converged them, and any other method is a single point on those. Where 17 saddles from the same search were set against experiments, mostly for small molecules on silicon and metals, r²SCAN+rVV10's energy from the gas was off by 0.38 eV on average (70% of their mean size), and too low in 16. Against seven measured activation energies of eliminations from silanes, halodisilanes and germanes in the gas, r²SCAN+rVV10 with zero-point terms was off by 0.18 eV on average (8%), and missed our mark on the changes between like reactions (0.28 eV off, or about 100% of their mean size). On those molecules ωB97M-V (7%) and CCSD(T) (5%) met our marks. The highest step of one atom's removal didn't predict the measured activation energies of eight whole etches of Si and SiO₂, and missed our mark. Three of those, all by halogens or their atoms, had a stage for which no path to a stable product was found, and the other five were off by 0.8 eV on average (about 80%). These checks, and any counts of repeated searches, are from calculations in our DFT code, another code. The quickest 26 of 28 steps that were searched afresh in both codes had the same sort of outcome, though in one a search found only a part of the path. Their r²SCAN+rVV10 barriers and other energies differed by a mean 0.018 eV (under 2%), and by at most 0.05 eV but for two reaction energies (0.13 and 0.28 eV), whose searches probably found different products. The other 2 weren't compared. RPBE has no dispersion term, so can put a state that dispersion binds, as it does a large adsorbed molecule, far too high. The methods' agreement is therefore also counted without it."], "members": [{"member": "0, (*N)₃SiF, bond to *N (a back bond)", "note": "Its own record lists a doubt. A search for the etchant's first reaction there has a record of its own.", "r²SCAN+rVV10": -4.16, "HSE06-D3(BJ)": -3.89, "rev-vdW-DF2": -3.84, "RPBE": -3.29}, {"member": "1, (*N)₂SiF₂, bond to *N (a back bond)", "note": "Its own record lists a doubt.", "r²SCAN+rVV10": -3.75, "HSE06-D3(BJ)": -3.57, "rev-vdW-DF2": -3.51, "RPBE": -3.24}, {"member": "2, (*N)SiF₃, bond to *N (a back bond)", "note": "Its own record lists a doubt. A search for the etchant's first reaction there has a record of its own.", "r²SCAN+rVV10": -2.9, "HSE06-D3(BJ)": -2.73, "rev-vdW-DF2": -2.85, "RPBE": -3.06}], "agreement": {"margin": 0.03, "all methods but RPBE": {"on_each_member's_sign": {"agree": 3, "disagree": 0}, "on_each_pair's_order": {"agree": 3, "disagree": 0}}, "all methods": {"on_each_member's_sign": {"agree": 3, "disagree": 0}, "on_each_pair's_order": {"agree": 3, "disagree": 0}}, "HSE06-D3(BJ) against r²SCAN+rVV10": {"on_each_member's_sign": {"agree": 3, "disagree": 0}, "on_each_pair's_order": {"agree": 3, "disagree": 0}, "mean_difference": 0.207, "mean_absolute_difference_as_percent_of_the_mean_size": 5.7, "mean_absolute_difference_in_changes_between_members_as_percent_of_their_mean_size": 7.9}, "rev-vdW-DF2 against r²SCAN+rVV10": {"on_each_member's_sign": {"agree": 3, "disagree": 0}, "on_each_pair's_order": {"agree": 3, "disagree": 0}, "mean_difference": 0.203, "mean_absolute_difference_as_percent_of_the_mean_size": 5.6, "mean_absolute_difference_in_changes_between_members_as_percent_of_their_mean_size": 21.4}, "RPBE against r²SCAN+rVV10": {"on_each_member's_sign": {"agree": 3, "disagree": 0}, "on_each_pair's_order": {"agree": 3, "disagree": 0}, "mean_difference": 0.407, "mean_absolute_difference_as_percent_of_the_mean_size": 14.2, "mean_absolute_difference_in_changes_between_members_as_percent_of_their_mean_size": 81.7}}}]}